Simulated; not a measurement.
{"formula": "BaLa2O4", "space_group": "Pnma", "property": "a calculation that gave no result", "of": {"calculation": "a search for hops corrected by DFT", "settings": {"ion": "Ba", "by": "interstitial", "directions": 1}}, "method": {"name": "a search for hops corrected by DFT, for the crystal as relaxed in r²SCAN", "program": "UPET 0.3.1, and the DFT code"}, "notes": ["The remaining notes are on the crystal's structure and ground state.", "The gap in r²SCAN is typically 20 to 30% too narrow, by our tests."], "structure": {"cell": {"a": 10.715, "b": 3.703, "c": 12.652}, "sites": [["Ba", "4c", 0.2508, 0.25, 0.1456], ["La", "4c", 0.0733, 0.25, 0.8851], ["La", "4c", 0.0844, 0.25, 0.3886], ["O", "4c", 0.0684, 0.25, 0.5778], ["O", "4c", 0.2852, 0.25, 0.8219], ["O", "4c", 0.3726, 0.25, 0.5164], ["O", "4c", 0.4915, 0.25, 0.2837]], "relaxed_in": "r²SCAN", "starting_structure": "a calculated one from the Materials Project"}, "ground_state": {"method": "r²SCAN", "program": "dft", "energy_above_hull_meV_per_atom": 0, "magnetic_order": "none"}, "notes_on_the_results": {"notes": ["No barrier is given for interstitial Ba, since one candidate hop's saddle wasn't reached or wasn't sought, and the learned potential's rough energy halfway along it, 0.38 eV in this supercell, leaves open that this hop gives a lower path, once 0.13 eV is allowed for that energy's error. The search ran in the learned potential PET-MAD, in a supercell of 84 atoms that repeats every 10.7 Å, with the crystal's lattice held. The interstitial is made by adding Ba²⁺, against a uniform background charge. As the potential relaxes it in this supercell, without DFT, the interstitial can rest in several forms. The lowest turned up only along one of the paths, and is at (0.12, 0.25, 0.42), with 6 O at 2.60 to 2.97 Å, 1 more O at 3.23 Å, 4 La at 3.29 to 3.77 Å and 4 Ba at 3.65 to 4.17 Å (2 atoms of La have moved up to 2.7 Å). Form A, which is 0.08 eV higher, is at (0.07, 0.25, 0.97), with 5 O at 2.42 to 2.81 Å, 2 more O at 3.14 to 3.21 Å, 3 La at 2.96 to 3.26 Å and 1 Ba at 3.30 Å (1 atom of La has moved 1.9 Å). Form B, which is 0.14 eV higher, is at (0.20, 0.25, 0.99), with 3 O at 2.41 to 2.45 Å, 1 more O at 3.08 Å, 3 La at 3.08 to 3.31 Å and 1 Ba at 2.98 Å (1 atom of La has moved 1.2 Å). Form C, which is 0.44 eV higher, is at (0.06, 0.25, 0.74), with 4 O at 2.36 to 2.64 Å, 1 more O at 2.96 Å, 3 La at 2.99 to 3.38 Å and 2 Ba at 3.24 to 3.32 Å (1 atom of La has moved 1.1 Å). Form D, which is 0.74 eV higher, is at (0.10, 0.75, 0.24), with 4 O at 2.34 to 2.70 Å, 1 more O at 2.86 Å, 3 La at 2.96 to 3.06 Å and 2 Ba at 3.15 Å (1 atom of O has moved 1.0 Å). In r²SCAN, the form that turned up along a path is the lowest, and form A is 0.09 eV higher, form B is 0.15 eV higher and form C is 0.50 eV higher. Energies are counted from the interstitial's lowest form, and the potential's values, in the same supercell, are in brackets. Those values, all of the potential's other figures below and the lengths of the hops come from structures that the potential relaxed and DFT didn't. The interstitial's hop calculated in r²SCAN is one from form B to form C, in which 2 atoms move together, by 2.88 and 2.05 Å, with its saddle at 0.64 eV (0.55). The potential's own energies, on structures that it relaxed and DFT didn't, give 0.55 eV in this supercell. Taken as they stand, DFT's give a path along b at 0.64 eV. That figure is at best an upper limit, and doesn't count as a value. The potential's own figures are also in doubt, since the interstitial's forms shift against each other by 0.30 eV between supercells of 84 and 168 atoms. Within one search, any second potential only recalculates the energies, with no atom moved, and its figures aren't given here."]}, "run_times": {"this_calculation": ["The learned potential PET-MAD, relaxations and nudged elastic bands for an interstitial's hops, then single points of the smaller cell in PET-OMat (85 atoms, at least 30 paths, minima and saddles relaxed again with 169 atoms): 2.9 h on 16 vCPUs (Intel Xeon).", "The learned potential PET-MAD, finite-difference Hessian to precondition DFT's steps, 5 runs (85 atoms): 59 s to 1.8 min each on 4 vCPUs, summing to 6.6 min.", "r²SCAN single point, 10 runs (85 atoms, 1 k-point, charged cell): 37 to 53 s each on 4 vCPUs (AMD EPYC), summing to 7.7 min.", "Together these used 47 vCPU-hours."]}}